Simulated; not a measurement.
{"formula": "Ag5In3", "space_group": "C2/c", "property": "electric field gradients and quadrupole couplings", "method": {"name": "r²SCAN", "program": "dft", "known_error": "In our tests on 74 crystals, 83 quadrupole couplings of various elements lay typically 10% from the measured ones, and within 25% four times in five, though small ones can be far off."}, "notes": ["The gradients are for atoms at rest. Vzz is the tensor's principal value of largest size. A coupling is the size of eQVzz/h, for the isotope's tabulated quadrupole moment Q (Stone, IAEA, INDC(NDS)-0833, 2021). A site's number counts its element's sites in the structure's order.", "Spin–orbit coupling is left out, which can move the gradients at and beside In. In our tests it moved some heavy elements' by next to nothing, and Bi's in Bi₂Se₃ by over half."], "caution": "Some of these results are doubtful; see the notes after them.", "structure": {"cell": {"a": 11.271, "b": 10.531, "c": 5.74, "beta": 115.01}, "sites": [["Ag", "4e", 0, 0.0374, 0.25], ["Ag", "8f", 0.124, 0.2883, 0.4988], ["Ag", "8f", 0.2494, 0.046, 0.7444], ["In", "4e", 0, 0.5394, 0.25], ["In", "8f", 0.1293, 0.197, 0.0222]], "relaxed_in": "r²SCAN", "starting_structure": "a calculated one from the Alexandria database"}, "values": {"sites": {"Ag1": {"Vzz_1e21_V_per_m2": 1.7, "asymmetry": 0.29}, "Ag2": {"Vzz_1e21_V_per_m2": 1.11, "asymmetry": 0.63}, "Ag3": {"Vzz_1e21_V_per_m2": -1.41, "asymmetry": 0.17}, "In1": {"Vzz_1e21_V_per_m2": -3.47, "asymmetry": 0.67, "Vzz_axis": "at 18° to its shortest bond (to Ag)", "isotope": "115In", "quadrupole_coupling_size_MHz": 64.8, "highest_NQR_line_MHz": 10.4}, "In2": {"Vzz_1e21_V_per_m2": 5.62, "asymmetry": 0.22, "isotope": "115In", "quadrupole_coupling_size_MHz": 105, "highest_NQR_line_MHz": 17.4}}}, "ground_state": {"method": "r²SCAN", "program": "dft", "energy_above_hull_meV_per_atom": 22, "magnetic_order": "none"}, "notes_on_the_results": {"notes": ["At In1, a coarser mesh of k-points changes the gradient by 13%.", "At In2, a coarser mesh of k-points changes the gradient by 5%.", "By Löwdin's projections, In1's p orbital along the axis of Vzz holds 0.86 electrons, and the two across it 0.76 each on average; In2's p orbital along the axis of Vzz holds 0.76 electrons, and the two across it 0.88 each on average. These counts move charge from anions to cations, so they compare only between sites with like neighbours, and to about 0.03 electron. In our tests an imbalance of under 0.2 electron followed the gradient poorly.", "At Ag1, Ag2 and Ag3, a coarser mesh of k-points may change the gradient by up to a quarter, or by 0.04 × 10²¹ V/m² where it is small.", "The remaining notes are on the crystal's structure and ground state.", "The crystal's relaxation began in space group P-1 with 16 atoms in the primitive cell, and ended within 0.03 Å of the higher symmetry of space group C2/c."]}, "run_times": {"this_property": ["r²SCAN single point with electric field gradients, 2 runs (16 atoms): 19 s (324 k-points) and 98 s (660 k-points) on 16 vCPUs.", "r²SCAN single point (16 atoms, 324 k-points): 81 s on 16 vCPUs (Intel Xeon).", "Together these used 53 vCPU-minutes."]}}